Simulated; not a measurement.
{"material": "amorphous Y₄₄Zr₃₆Ta₂₀ oxide", "family": "amorphous high-κ oxides", "design": {"base": "Y", "second": "Zr", "second_percent": 36, "third": "Ta", "third_percent": 20, "fourth": null, "fourth_percent": 0, "nitrogen": 0}, "nominal_atomic_percent": {"O": 65.28, "Ta": 6.94, "Y": 15.28, "Zr": 12.5}, "method": "The learned potential PET-MAD-S 1.6 cooled 6 melts of about 99 atoms (starting temperature 4000 to 4300 K) at 87 to 260 K/ps, with its pressure corrected to DFT's, to 45% of their starting temperature, and then to 300 K in a few ps. r²SCAN+rVV10 then relaxed each glass's atoms and volume at 0 K. Springs kept the hot anions from pairing. So fast a quench leaves more disorder than a real glass has, and the composition may really crystallise or unmix. VASP then calculated the cells in r²SCAN+rVV10 at one k-point, without spin. A cell counts as relaxed if no force is over 0.15 eV/Å. A learned potential proposes how the ions follow a strain or a field, and directions in which it slides are pinned. That can leave one cell's modulus a fifth too high. The moduli are Voigt's averages, an upper bound. Neighbours are counted within 1.32 times the cation's usual distance to its three nearest anions, and their means are over the cations. The mean bond length averages each kind of bond's median. The formation energy is from the elements' crystals and molecules, whose runs had their own cutoff and k-meshes, with no correction. The electrons' responses are plain r²SCAN's. The spectrum is of independent electrons on a finer mesh, with the empty bands raised by HSE06's shift. Tauc's line is fitted where α is 30,000 to 200,000 per cm, and no gap is given where it ends well below the cells' lowest transitions. The index is at 633 nm, from ε∞ in a finite field, with that spectrum's dispersion.", "check_against_measurements": {"summary": "Against measurements on dense films and bulk glasses of oxides and oxynitrides, this method's mean error, and its root-mean-square error in a change, were: density 1% low and 5% (45 cases); Young's modulus 18% low and 21% (29 cases); index 1% high and 3% (34 cases); dielectric constant κ 3% low and 37% (76 cases); Tauc gap 13% low and 23% (31 cases, and 1 with no value). Over amorphous materials of all sorts, they were 1% high and 2% for 50 bond lengths, and 1% high and 13% for 53 coordination numbers. No formation energy or thermal conductivity was compared.", "properties": {"density": {"bar": "met", "least_change_taken_as_resolved": "12%"}, "Young's modulus": {"bar": "missed, with an error in a change of 21% (23% among films), against a bar of 11% and 64% for predicting no change", "least_change_taken_as_resolved": "26%"}, "refractive index": {"bar": "missed, with an error in a change of 4.1% among films, against a bar of 3.5% and 19% for predicting no change", "least_change_taken_as_resolved": "7%"}, "dielectric constant κ": {"bar": "missed, with an error in a change of 37% (45% among films), against a bar of 15% and 90% for predicting no change", "least_change_taken_as_resolved": "57%"}, "Tauc gap": {"bar": "missed, with an error in a change of 23%, against a bar of 9% and 39% for predicting no change", "least_change_taken_as_resolved": "26%"}, "mean bond length": {"bar": "missed, with an error in a change of 2.7% among films, against a bar of 2% and 22% for predicting no change", "least_change_taken_as_resolved": "4%"}, "mean coordination number": {"bar": "missed, with an error in a change of 13% (15% among films), against a bar of 10% and 69% for predicting no change", "least_change_taken_as_resolved": "17%"}}}, "known_limit": "In the comparison with measurements, five of nine films with much La or Zr had a calculated κ of 1.6 to 1.8 times the measured one, though two of LaLuO₃ had a third too little. So a rise in κ that comes from adding either may not be real.", "density_g_per_cm3": {"mean": 6.217, "standard_error": 0.068, "cells": 6}, "youngs_modulus_gpa": {"mean": 136.699, "standard_error": 5.63, "cells": 6}, "refractive_index": {"mean": 2.122, "standard_error": 0.017, "cells": 4}, "static_dielectric_constant": {"mean": 22.459, "standard_error": 1.063, "cells": 4}, "tauc_gap_ev": {"mean": 5.003, "standard_error": 0.083, "cells": 4}, "mean_coordination": {"mean": 6.68, "standard_error": 0.096, "cells": 6}, "mean_bond_length_angstrom": {"mean": 2.199, "standard_error": 0.005, "cells": 6}, "formation_energy_ev_per_atom": {"mean": -3.657, "standard_error": 0.008, "cells": 6}, "reuss_lower_bound_on_youngs_modulus_gpa": 128.656, "neighbours": {"O": {"Ta": {"number": 0.633, "median_distance_angstrom": 1.985}, "Y": {"number": 1.68, "median_distance_angstrom": 2.327}, "Zr": {"number": 1.243, "median_distance_angstrom": 2.135}}, "Ta": {"O": {"number": 5.976, "median_distance_angstrom": 1.985}}, "Y": {"O": {"number": 7.143, "median_distance_angstrom": 2.327}}, "Zr": {"O": {"number": 6.5, "median_distance_angstrom": 2.135}}}, "spectrum": {"note": "Near and below the gap it includes the defect states that so fast a quench leaves.", "photon_energy_ev": [4.0, 4.5, 5.0, 5.5, 6.0, 6.5, 7.0, 7.5, 8.0], "epsilon_2": [0.0, 0.006, 0.039, 0.416, 1.515, 3.069, 4.411, 5.009, 5.172]}, "notes_on_the_results": {"remarks": ["1 of the 6 melts showed Bragg peaks at first, and ended amorphous only when cooled again, faster.", "HSE06's highest filled and lowest empty levels at Γ, which may be a defect's, lie 4.68, 4.36, 5.19, 4.86 eV apart in the cells. It puts the six levels on each side of the gap 1.09 eV further apart, on average, than r²SCAN does.", "Tauc's line is fitted to the cells' mean r²SCAN spectrum of independent electrons, raised by that much, where α is 30,000 to 200,000 cm⁻¹. α first reaches 10,000 cm⁻¹ at 5.20 eV and 100,000 cm⁻¹ at 5.80 eV.", "The cells' own indices are 2.123, 2.120, 2.080, 2.163, and those cells' mean density is 6.260 g/cm³."]}, "run_times": ["melt and quench on the learned potential PET-MAD-S 1.6 (with VASP's single points, to correct its pressure), 6 runs (98 to 101 atoms): 6,277 to 9,563 s each on 4 vCPUs (AMD EPYC).", "r²SCAN+rVV10 relaxation in VASP, 6 runs (98 to 101 atoms): 315 to 817 s each on 16 vCPUs (AMD EPYC, Intel Xeon).", "r²SCAN response to a field in VASP, 4 runs (98 to 101 atoms): 1,273 to 3,296 s each on 16 vCPUs (AMD EPYC, Intel Xeon).", "r²SCAN+rVV10 force constants in VASP, 4 runs (98 to 101 atoms): 484 to 949 s each on 16 vCPUs (AMD EPYC).", "r²SCAN+rVV10 elastic constants in VASP, 6 runs (98 to 101 atoms): 703 to 3,367 s each on 16 vCPUs (AMD EPYC, Intel Xeon).", "HSE06 levels in VASP, 4 runs (98 to 101 atoms): 220 to 342 s each on 16 vCPUs (AMD EPYC, Intel Xeon).", "r²SCAN optical spectrum in VASP, 4 runs (98 to 101 atoms): 616 to 1,073 s each on 16 vCPUs (AMD EPYC, Intel Xeon)."]}